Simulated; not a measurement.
{"formula": "KH3Se2O6", "space_group": "Pbcn", "property": "relaxed structure and ground state", "method": {"name": "LDA", "program": "dft", "in_general": "The crystal is relaxed with density functional theory in a plane-wave PAW code, using LDA, the local density approximation, with spin. DFT starts from a learned potential's guess (PET-MAD or PET-OMat) where that lies near the starting structure, and from the starting structure too where the guess goes far. A few collinear magnetic orders are tried wherever a moment survives, and the relaxation keeps the starting symmetry unless such an order lowers it. All this is at 0 K, for perfectly ordered crystals, without zero-point energy, spin–orbit coupling, a Hubbard U or long-range dispersion forces.", "caveats": ["Its PAW files were made for PBE, and in tests two programs' LDA formation energies typically differed by 0.01 eV per atom, and by 0.02 in oxides.", "In the real crystal, the H of each of the shortest hydrogen bonds lies in one of two places at random. Here it lies midway between them."]}, "values": {"volume_Å3_per_atom": 11.7, "density_g_per_cm3": 3.5, "formation_energy_eV_per_atom": -1.318, "band_gap_eV": 4.31, "least_direct_gap_eV": 4.31, "magnetic_order": "none"}, "structure": {"cell": {"a": 15.51, "b": 5.948, "c": 6.087}, "sites": [["K", "4c", 0, 0.182, 0.25], ["H", "4c", 0, 0.6159, 0.25], ["H", "8d", 0.1728, 0.0501, 0.5272], ["Se", "8d", 0.155, 0.323, 0.7957], ["O", "8d", 0.0654, 0.3938, 0.6411], ["O", "8d", 0.1138, 0.1062, 0.9385], ["O", "8d", 0.2131, 0.1807, 0.593]], "relaxed_in": "LDA", "starting_structure": "a calculated one from the Materials Project", "before_relaxation": {"space_group": "Pbcn", "cell": {"a": 16.252, "b": 6.403, "c": 6.478}, "sites": [["K", "4c", 0, 0.1886, 0.25], ["H", "4c", 0, 0.6233, 0.25], ["H", "8d", 0.172, 0.0585, 0.531], ["Se", "8d", 0.1502, 0.308, 0.7908], ["O", "8d", 0.0634, 0.3866, 0.6491], ["O", "8d", 0.1112, 0.1091, 0.9328], ["O", "8d", 0.2069, 0.1785, 0.5914]]}}, "notes_on_the_results": {"notes": ["Relaxed KH₃Se₂O₆: space group Pbcn, 48 atoms in the primitive cell, 11.70 Å³ per atom, 3.50 g/cm³", "Neighbours: K has 8 O at 2.63 to 2.88 Å. H1 has 2 O at 1.21 Å (175° apart). H2 has 2 O at 1.07 and 1.41 Å (175° apart). Se has 3 O (1 at 1.68, 1 at 1.73 and 1 at 1.75 Å) [SeO₃ trigonal pyramid]. O1 has 1 H at 1.21 Å, 1 Se at 1.73 Å and 2 K at 2.80 and 2.88 Å. O2 has 1 H at 1.41 Å, 1 Se at 1.68 Å and 2 K at 2.63 and 2.72 Å. O3 has 1 H at 1.07 Å and 1 Se at 1.75 Å. The shortest K–K distance is 3.73 Å.", "The strongest bonds, judged by their lengths, form layers, and the shortest contact between those is Se–O at 2.73 Å.", "Formation energy: −1.318 eV per atom, from bcc K (space group Im-3m), H₂ molecules, trigonal Se (space group P3_121) and O₂ molecules.", "Magnetism: no moments survive from a start with parallel spins.", "Band gap (LDA): 4.31 eV, direct, at Γ."]}, "run_times": {"this_calculation": ["The learned potential PET-MAD, first guess at the structure, which DFT may not use (48 atoms): 16 s on 4 vCPUs (AMD EPYC).", "LDA single point (48 atoms, 18 k-points, spin-polarised): 2.9 min on 4 vCPUs (Intel Xeon).", "LDA relaxation, 2 runs (48 atoms): 17 s (80 k-points, 2 steps) and 69 s (18 k-points, 11 steps) on 16 vCPUs (Intel Xeon).", "LDA single point with band energies (48 atoms, 18 k-points, bands at 48 k-points): 36 s on 16 vCPUs (AMD EPYC).", "LDA single point with band energies (48 atoms, 18 k-points, bands at 4 k-points): 26 s on 4 vCPUs (Intel Xeon).", "Together these used 47 vCPU-minutes."]}}